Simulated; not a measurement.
{"formula": "Rb2PdH4", "space_group": "P4_2/mnm", "property": "surface energy and band edges", "of": {"face": "(1 0 0)", "termination": "H, with Rb2PdH2 at 1.17 Å beneath it as cut"}, "method": {"name": "r²SCAN on a slab, with HSE06 for the band edges that are marked so", "program": "dft", "known_error": "In our tests on ten faces, ionisation energies were on average 0.4 eV off in HSE06 and 0.8 in r²SCAN, and up to 1.1 and 1.7 too low (MgO), and seven faces' affinities 0.3 and 0.4 eV off on average, and up to 0.9 and 1.2; the surface energy is untested."}, "notes": ["The band edges are the crystal's own, and leave out the face's states in the gap.", "The cut breaks 15.9 Rb–H (2.98 to 3.01 Å) bonds per nm², for the two new faces together.", "The slab is bare and stoichiometric. A learned potential (PET-OMat) chose its cut and starting positions, from which r²SCAN relaxed it, with its middle held. A reconstruction may have been missed.", "The remaining notes are on the crystal's structure and ground state.", "The gap in r²SCAN is typically 20 to 30% too narrow, by our tests."], "structure": {"cell": {"a": 5.867, "c": 8.57}, "sites": [["Rb", "4d", 0, 0.5, 0.25], ["Pd", "2a", 0, 0, 0], ["H", "4e", 0, 0, 0.1921], ["H", "4f", 0.1987, 0.1987, 0]], "relaxed_in": "r²SCAN", "starting_structure": "a measured one, of the deuterated compound, from the Crystallography Open Database", "slab": {"atoms": 42, "thickness_A": 17.6, "surface_cell": {"a": 5.87, "b": 8.57, "gamma": 90.0}}}, "values": {"surface_energy_J_per_m2": 0.21, "ionisation_energy_eV": 4.84, "electron_affinity_eV": 1.53, "ionisation_energy_hse06_eV": 5.55, "electron_affinity_hse06_eV": 1.23, "gap_at_face_eV": 2.99, "filled_surface_states_above_valence_top_eV": 0.32, "tensile_surface_stress_averaged_over_directions_N_per_m": 0.1, "outer_atoms_move_out_from_slab_middle_A": {"H": -0.17}}, "ground_state": {"method": "r²SCAN", "program": "dft", "energy_above_hull_meV_per_atom": 0, "magnetic_order": "none"}, "run_times": {"this_property": ["The learned potential PET-OMat, first guess at the structure, which DFT may not use (14 atoms): 9 s on 4 vCPUs (AMD EPYC).", "The learned potential PET-OMat, screening and relaxations of candidate slabs, 3 runs (at most 128 atoms): from 53 s (1 face) to 7.5 min (13 faces) on 16 vCPUs (AMD EPYC), summing to 10 min.", "r²SCAN relaxation in a fixed cell, 6 runs (cell with vacuum): from 15 s (28 atoms, 6 k-points, 4 steps) to 55 s (84 atoms, 3 k-points, 5 steps) on 16 vCPUs (Intel Xeon), summing to 2.8 min.", "r²SCAN single point, 7 runs (cell with vacuum): from 13 s (42 atoms, 6 k-points) to 1.8 min (84 atoms, 8 k-points) on 16 vCPUs (Intel Xeon), summing to 4.6 min.", "r²SCAN single point, 5 runs: from 9 s (14 atoms, 40 k-points) to 55 s (28 atoms, 12 k-points, cell with vacuum) on 4 vCPUs (Intel Xeon), summing to 2.6 min.", "r²SCAN single point with band energies, 3 runs (cell with vacuum): from 61 s (70 atoms, 8 k-points, bands at 18 k-points) to 1.9 min (84 atoms, 8 k-points, bands at 13 k-points) on 16 vCPUs (Intel Xeon), summing to 4.3 min.", "r²SCAN single point with band energies (14 atoms, 32 k-points, bands at 1 k-point): 17 s on 4 vCPUs (Intel Xeon).", "HSE06 single point with band energies (14 atoms, 32 k-points, bands at 1 k-point): 19 s on 16 vCPUs (AMD EPYC).", "HSE06 single point, 3 runs (cell with vacuum): from 34 s (28 atoms, 6 k-points) to 1.9 min (56 atoms, 3 k-points) on 16 vCPUs (Intel Xeon), summing to 3.9 min.", "Together these used 7.2 vCPU-hours.", "These runs were for 3 cuts of its faces together."]}}